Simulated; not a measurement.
{"formula": "Cs2BaHgSb2", "space_group": "Pmc2_1", "property": "Bader charges", "method": {"name": "r²SCAN+rVV10, with Bader's analysis of the density", "program": "our DFT code", "known_error": "In our tests on over 100 crystals, our DFT code's and VASP's mean charges of an element differed by 0.01 e in the median, and by about 0.3 e at most, in perchlorates, where our DFT code's match a calculation with all the electrons."}, "notes": ["Sites are numbered by element in the order of the structure's list, and are given only where an element's atoms differ by 0.05 e or more.", "A Bader charge is not an oxidation state: in a salt it's usually smaller, and in an alloy it also counts how the atoms share the space.", "Our own script averages the atoms' charges, and gives any maximum of the density on a bond between two like atoms of a non-metal or metalloid to those atoms.", "The values leave out spin–orbit coupling.", "The remaining notes are on the crystal's structure and ground state.", "The ground state's two gaps alone don't show whether spin–orbit coupling has inverted the bands."], "caution": "The crystal's structure or ground state is in some doubt; see the notes after the results.", "structure": {"cell": {"a": 4.964, "b": 10.47, "c": 9.356}, "sites": [["Cs", "2a", 0, 0.166, 0], ["Cs", "2b", 0.5, 0.0797, 0.3173], ["Ba", "2a", 0, 0.4738, 0.3711], ["Hg", "2b", 0.5, 0.3301, 0.6406], ["Sb", "2a", 0, 0.1909, 0.6066], ["Sb", "2b", 0.5, 0.3992, 0.1098]], "relaxed_in": "r²SCAN+rVV10", "starting_structure": "a calculated one, made by putting other elements into a structure from the Materials Project or the Crystallography Open Database and relaxing it with the learned potential PET-OMat"}, "values": {"mean_charges_e": {"Cs": 0.66, "Ba": 1.34, "Hg": -0.33, "Sb": -1.16}, "charges_of_unlike_sites_e": {"Cs1": 0.63, "Cs2": 0.69, "Sb1": -0.98, "Sb2": -1.35}, "mean_basin_volumes_Å3": {"Cs": 39.8, "Ba": 30.4, "Hg": 34.0, "Sb": 49.6}}, "ground_state": {"method": "r²SCAN+rVV10", "program": "our DFT code", "energy_above_hull_meV_per_atom": 26, "magnetic_order": "none"}, "notes_on_the_results": {"notes": ["The remaining notes are on the crystal's structure and ground state.", "In r²SCAN+rVV10, a gap as narrow as this crystal's is often half the real one, or less."]}, "run_times": {"this_property": ["Our DFT code, r²SCAN+rVV10 single point with Bader charges (12 atoms, 84 k-points): 2.1 min on 4 vCPUs (Intel Xeon)."]}}